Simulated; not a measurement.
{"formula": "YTiFe4", "space_group": "F-43m", "property": "electric field gradients and quadrupole couplings", "method": {"name": "r²SCAN", "program": "dft", "known_error": "In our tests on 74 crystals, none a known magnet or with a U, 83 quadrupole couplings lay typically 10% from the measured ones, but small ones can be far off, and in four salts with nearly degenerate d orbitals Fe's Mössbauer splittings were mostly 1.6 to 3 times too large."}, "notes": ["The gradients are for atoms at rest. Vzz is the tensor's principal value of largest size.", "The gradients are those of the magnetic state, whose order, uneven filling of the orbitals or slight distortion can give a site a gradient or an asymmetry that the structure's symmetry forbids. Where it makes a site's atoms differ, the largest is given.", "The remaining notes are on the crystal's structure and ground state.", "r²SCAN puts the magnetic metals Cr, Fe and Co too low in energy beside many of their compounds, so one that has been made can seem unstable, most of all where that element is among its competing phases.", "r²SCAN can give a metal moments that are too large, or that the real one lacks, and can choose the wrong order."], "structure": {"cell": {"a": 7.125}, "sites": [["Y", "4a", 0, 0, 0], ["Ti", "4c", 0.25, 0.25, 0.25], ["Fe", "16e", 0.6248, 0.6248, 0.6248]], "relaxed_in": "r²SCAN", "starting_structure": "a calculated one from the Alexandria database"}, "values": {"sites": {"Y": {"Vzz_1e21_V_per_m2": 0.0}, "Ti": {"Vzz_1e21_V_per_m2": 0.0}, "Fe": {"Vzz_1e21_V_per_m2": -7.4, "asymmetry": 0.0, "Vzz_axis": "along ⟨111⟩"}}}, "ground_state": {"method": "r²SCAN", "program": "dft", "energy_above_hull_meV_per_atom": 37, "magnetic_order": "ferrimagnetic"}, "notes_on_the_results": {"notes": ["Among the atoms of Fe, Vzz lies along 4 different directions.", "By Löwdin's projections, Fe's d orbitals hold 6.76 electrons, and dxy + dx²−y² − (dxz + dyz)/2 − dz² is −0.11, with z along the axis of Vzz. These counts move charge from anions to cations, so they compare only between sites with like neighbours, and to about 0.03 electron. A positive imbalance makes Vzz more positive, but uneven p orbitals, which aren't counted, often outweigh it."]}, "run_times": {"this_property": ["r²SCAN single point with electric field gradients, 2 runs (6 atoms, spin-polarised): 57 s (13×13×13 k-mesh) and 1.8 min (16×16×16 k-mesh) on 4 vCPUs (AMD EPYC).", "r²SCAN single point (6 atoms, 1,024 k-points, spin-polarised): 42 s on 4 vCPUs (AMD EPYC).", "Together these used 14 vCPU-minutes."]}}